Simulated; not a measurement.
{"step": "CHCHO* → CHCO* + H*", "face": "Ir(100)", "about": "Part of a network of reactions for the thermal atomic layer deposition of Ir on itself. The slab was cut from the crystal at rev-vdW-DF2's lattice (a = 3.859 Å), and is 7.7 Å thick, with its lowest 60% of atoms held. In rev-vdW-DF2 its surface energy is 22% above that of the lowest face that was tried, (111). In rev-vdW-DF2's tests of this slab with Cl, CO and an adatom, a finer k-mesh than the energies' moved an energy of adsorption by up to 0.009 eV (0.5%), a wider cell (where the site was the same) by 0.02 eV (0.9%), and more held layers by 0.06 eV (3.3%), where the percentages are of those energies' mean size. This face is as it was cut. A real clean Ir(100) takes on a denser, nearly hexagonal top layer, which many adsorbates undo, and which wasn't calculated.", "method": "Plane-wave PAW DFT in our DFT code. rev-vdW-DF2 made the structures and vibrations, from starts that learned potentials proposed, and r²SCAN+rVV10, optB88-vdW and RPBE are single points on those structures. optB88-vdW is close kin to rev-vdW-DF2, so their agreement shows little, and RPBE has no dispersion, so it binds large fragments too weakly. A star marks what is adsorbed. Each fragment is alone in its cell on a clean face, where a film that grows is crowded and rough. Energies are electronic, with no zero-point energy unless they say so. The slab is Ir80, with its lowest 48 atoms held, in a cell of 1.19 nm² by 25 Å, with a dipole correction. Its k-mesh is 2×2 shifted for structures and 3×3 shifted for energies, which are extrapolated from a Gaussian smearing of 0.2 eV. Each energy had a search for lower electronic states. rev-vdW-DF2's also tested for a magnet, and the other methods have spin only where it found one. Wavenumbers are with the slab held still, so by the reduced mass the stretch of a bond to one of its atoms is too low, by up to about half where that atom is much the lighter. Reactants and products are each at their lowest found, and apart, from runs that aren't among those timed here. Atoms count as bonded within 1.22 times the sum of their covalent radii plus 0.1 Å, and hollows of different stacking aren't told apart.", "search": "The learned potential PET-MAD began 18 scans and 40 guesses with the bonds half made, and refined the lowest, which it also tried at 24 other places. Another learned potential climbed from 32 copies of the lowest tops. DFT tried 1 of the lowest paths, and a lower one may exist. Moves between sites and conformers are taken to be faster than the step. One calculator jumped between all these structures, which is the likely cause of any warning on its trajectory's energy.", "known_errors": ["Against 15 barriers of small molecules on Ru, Rh, Ir and NiAl, derived from measurements (three are those of functionals that match molecular beams, one of them RPBE), the mean absolute error was 0.41 eV (46% of the mean size) in rev-vdW-DF2, 0.50 (55%) in r²SCAN+rVV10, 0.35 (39%) in optB88-vdW and 0.16 (18%) in RPBE. On average rev-vdW-DF2 put the 7 from the gas 0.56 eV (77%) too low, the 5 splittings on the surface 0.29 eV (31%) too low and the 3 recombinations 0.28 eV (22%) too high. In rev-vdW-DF2, 29 differences between them of over 0.2 eV (0.87 on average) were 58% off, and 86% had the right sign. So rev-vdW-DF2 missed our pass mark (0.2 eV and 25%, with differences under 50% off and 85% right in sign). RPBE met it. Trends between faces are barely tested. No measured case had a halogen, a precursor or a large ligand, or was on Mo or a silicide.", "A random 162 steps were searched again on PET-MAD alone, about three times as hard and from another seed. In rev-vdW-DF2 its top was over 0.1 eV lower (about 14% of a typical barrier) in 24, and that much higher in 11. Only 10 of the lower ones were converged saddles that lead to the products, and those were at most 0.5 eV lower.", "As a test of the program alone, VASP made r²SCAN+rVV10 single points on the same structures for 1099 steps of smaller fragments without spin. Its barriers differed from our DFT code's by a mean 0.004 eV (0.6% of their mean size), and by at most 0.03."], "outcome": "The top is a saddle that was converged on DFT's forces, with a negative curvature along its mode. DFT relaxations from its two sides gave the structures before and after it. Those could stop at 0.05 eV/Å, so either may be a shelf and no true minimum. The saddle's mode hardly changes the reacting C–H distance, so it's mainly another motion, such as a turn, a slide or an approach to the slab.", "top_above_the_reactants_eV": {"rev-vdW-DF2": 0.59, "r²SCAN+rVV10": 0.69, "optB88-vdW": 0.63, "RPBE": 0.5, "range": "0.19 eV, 32% of their mean size (0.10 eV without RPBE)"}, "reaction_energy_eV": {"rev-vdW-DF2": -0.21, "r²SCAN+rVV10": -0.15, "optB88-vdW": -0.16, "RPBE": -0.39, "range": "0.24 eV, 105% of their mean size (0.06 eV without RPBE)", "signs": "agree"}, "rates": {"about": "By transition-state theory, at kT/h over the highest in free energy of the top and the two sides, with no tunnelling, diffusion or count of equivalent paths. Where two fragments meet, a constant is per site, and is to be multiplied by both coverages. The adsorbate's atoms vibrate harmonically on a rigid slab, with imaginary modes and those under 50 cm⁻¹ raised to that, which understates the entropy of what is loosely bound.", "°C": [200, 300, 400], "forward": {"rev-vdW-DF2_zero_point_change_to_the_top_eV": -0.08, "rev-vdW-DF2_prefactor_over_the_top_at_300_°C_per_s": "7.0e+12", "log10_rate_constant_per_s": {"rev-vdW-DF2": [7.4, 8.4, 9.1], "r²SCAN+rVV10": [6.3, 7.5, 8.3], "optB88-vdW": [7.0, 8.1, 8.8], "RPBE": [8.3, 9.2, 9.8], "range": [2.0, 1.7, 1.5], "range_without_RPBE": [1.1, 0.9, 0.8]}}, "backward": {"rev-vdW-DF2_zero_point_change_to_the_top_eV": 0.08, "rev-vdW-DF2_prefactor_over_the_top_at_300_°C_per_s": "1.2e+12", "log10_rate_constant_per_s": {"rev-vdW-DF2": [2.7, 4.4, 5.5], "r²SCAN+rVV10": [2.3, 4.0, 5.2], "optB88-vdW": [2.9, 4.5, 5.6], "RPBE": [1.8, 3.5, 4.8], "range": [1.1, 1.0, 0.8], "range_without_RPBE": [0.6, 0.5, 0.4]}}}, "in_rev-vdW-DF2": {"apart": {"CHCHO*": "C to 2 Ir; C to 1 Ir; O to 2 Ir", "CHCO*": "C to 2 Ir; C to 1 Ir", "H*": "H to 2 Ir"}, "along_the_path": {"before": {"eV_against_the_top_on_the_structures_mesh": -0.16, "parting_C3–H4_Å": 1.1, "bonded": "C to 2 Ir; C to 1 Ir; O to 1 Ir"}, "top": {"eV_against_the_top_on_the_structures_mesh": 0.0, "parting_C3–H4_Å": 1.14, "bonded": "C to 2 Ir (×2); O to 1 Ir"}, "after": {"eV_against_the_top_on_the_structures_mesh": -0.72, "parting_C3–H4_Å": 2.89, "bonded": "C to 2 Ir (×2); H to 2 Ir; O to 1 Ir"}}, "at_the_top": {"bonds_to_the_slab_Å": {"C1–Ir(s)": [2.08, 2.08], "C3–Ir(s)": [2.29, 2.46], "O5–Ir(s)": [2.04]}, "own_bonds_Å": {"C1–H2": 1.1, "C1–C3": 1.49, "C3–H4": 1.14, "C3–O5": 1.32}, "bader_charge_e": -0.52, "bader_charges_e": {"C1": -0.25, "H2": 0.08, "C3": 0.54, "H4": 0.06, "O5": -0.95}, "work_function_eV": {"clean": 5.81, "with_it": 5.6}, "d_band_centre_of_the_bonded_atoms_when_clean_eV": -2.02, "largest_move_of_a_slab_atom_Å": 0.14, "wavenumbers_cm-1": "32 190 220 316 379 500 600 699 777 955 1080 1168 1243 2544 2967", "structure_Å": "C1 0.00 0.00 1.56; H2 0.00 -0.64 2.45; C3 0.06 1.47 1.79; H4 -0.89 2.00 2.11; O5 1.18 2.08 2.14; Ir(s) -1.38 -0.49 0.07; Ir(s) 1.33 -0.52 0.06; Ir(s) -1.46 2.27 0.04; Ir(s) 1.40 2.28 0.11"}}, "doubts": ["Some of these results are doubtful; see the notes after them."], "notes_on_the_results": {"doubts": ["On a rigid slab the saddle has no imaginary mode, so its lowest one is left out of the rates."]}, "run_times": ["a search for a fragment's poses with the learned potential PET-MAD (85 atoms): 655 s on 16 vCPUs (AMD EPYC).", "a search for a step's saddles with the learned potential PET-MAD (85 atoms): 1,463 s on 16 vCPUs (Intel Xeon).", "rev-vdW-DF2 search for a saddle and its ends in our DFT code, with the learned potential PET-MAD choosing the steps (85 atoms): 1,069 s on 16 vCPUs (AMD EPYC).", "rev-vdW-DF2 relaxation of a slab in our DFT code (80 atoms): 58 s on 16 vCPUs (Intel Xeon).", "rev-vdW-DF2 single point on a slab in our DFT code, with a search for lower electronic states, 3 runs (80 to 85 atoms): 29 to 641 s each on 16 vCPUs (AMD EPYC).", "r²SCAN+rVV10 single point on a slab in our DFT code, with a search for lower electronic states, 2 runs (80 to 85 atoms): 193 to 333 s each on 16 vCPUs (AMD EPYC, Intel Xeon).", "optB88-vdW single point on a slab in our DFT code, with a search for lower electronic states, 2 runs (80 to 85 atoms): 49 to 61 s each on 16 vCPUs (AMD EPYC).", "RPBE single point on a slab in our DFT code, with a search for lower electronic states, 2 runs (80 to 85 atoms): 56 to 89 s each on 16 vCPUs (AMD EPYC, Intel Xeon).", "searches for saddles and their ends with a learned potential, and not DFT (85 atoms): 8 s on one shared H100.", "rev-vdW-DF2 force constants of an adsorbate by finite differences in our DFT code (85 atoms): 796 s on 16 vCPUs (AMD EPYC)."]}